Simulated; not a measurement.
{"property": "capture of carriers at a defect's level", "host": "silicon", "formula": "Si", "space_group": "Fd-3m", "defect": "Sb on a site of Si next to an interstitial N", "symbol": "Sb_Si–N_i", "level": "(+2/+1)", "series": ["Capture at the levels of Sb_Si–N_i in silicon", "Capture at the (+2/+1) level of Sb_Si in silicon, alone and with a neighbouring defect", "Capture at the (+2/+1) level of N_i in silicon, alone and with a neighbouring defect"], "method": "Every value is calculated by DFT, and not measured, in our plane-wave PAW DFT code. Each is under its method's name: the screened hybrid HSE06; DD-r²SCAN, which is r²SCAN with a share of 1/ε∞ = 0.089 of unscreened exact exchange; the middle-range hybrid HISS; or plain r²SCAN, whose gap is too narrow. The cell has 216 sites, on r²SCAN's lattice, with a shifted 2×2×2 k-mesh and smooth cutoffs centred on 480 eV (HSE06 and HISS) and 510 eV (DD-r²SCAN and r²SCAN). Each charge's start came from a search of many sites, shapes and spins in r²SCAN and HSE06, on an earlier build. HSE06 relaxed those starts. To find two states that a downhill path joins, one charge's structure is then given the other charge and relaxed. Each method relaxed both states at those spins, and followed each along the line through the minima, with closed shells kept unpolarised. Lower electronic states were searched for at both minima's structures, and not at the other points. The points take a looser SCF tolerance than the default, which moved a test's energy by under 0.2 meV. Where the carrier leaves its orbital on the defect, the difference of the two curves is extended as a straight line. Levels have Kumagai and Oba's correction (Phys. Rev. B 89, 195205), and count from that method's own band edges. Cross-sections follow Alkauskas, Yan and Van de Walle (Phys. Rev. B 90, 075202), on each method's anharmonic curves. All take HSE06's electron–phonon coupling with the bands within 26 meV of the edge, uncorrected for the cell's charge, and a point charge's Sommerfeld factor at HSE06's harmonic mean mass. That analysis is by our own code. There is no spin–orbit coupling, dispersion term, vibrational entropy or narrowing of the gap by vibrations.", "lab_check": {"result": "This kind missed most of the marks that were set before it was compared with measurements. Only its levels passed. The figures are HSE06's, mostly for Si, Ge and GaN, and no gate oxide or silicon nitride was checked.", "levels": "Passed in HSE06 and DD-r²SCAN, and missed in the other two. 55 of 57 were found, and missed by 0.13 eV on average (10% of the gap), and by up to 0.67. DD-r²SCAN's missed by 0.13, HISS's by 0.18 and r²SCAN's by 0.28. Differences within a host missed by 0.14 eV, which is 90% of their mean size, though those over 0.2 eV had the right sign in 93% of pairs. The only three in oxides (Ga₂O₃ and ZnO) were all about 0.4 eV too shallow (34 to 71% of their depth). HSE06's gaps of GaN and AlN are 8% too narrow, and the other hybrids' 5 to 16% too wide. Oxides' gaps may be further off.", "relaxation_energies": "Missed. 20 were too large by 0.17 eV on average (53% of the measured mean), as an offset and not a factor, and the other hybrids' were larger still. In GaN about 0.07 eV of that comes from how the measured ones are defined. Changes within a host were good to 28%, and those over 0.1 eV had the right sign in 96% of pairs. Ten phonon energies were 37% too low, largely as they leave out the ions beyond the cell.", "light": "Missed. All 16 energies were too low, by 0.45 eV on average (17%; DD-r²SCAN's missed by 12% and HISS's by 11%) and by up to 1.3 in ZnO, though changes over 0.2 eV within a host all had the right sign. Ten widths in GaN were within 11% on average, but their order was unreliable.", "cross_sections": "Missed badly. 30 of 44 got a value. The 16 that release under three times their relaxation energy were off by a median factor of 10, and by up to 10⁵. The other 14 were off by a median factor of about 6,000, and by up to 10¹⁰ or more, nearly all too low, as were all 7 at attractive centres.", "barriers": "Missed. The cross-sections' own had a value for only 11, which missed by 0.02 eV on average, or as much as their size. Of the 16 classical barriers on the curves, 8 were under 0.1 eV, and the rest were 0.12 to 2.3 eV. So a high barrier or a small cross-section here doesn't show that the real capture is slow."}, "known_error": "A random sample, of 69 levels of 25 defects, was repeated in HSE06 in a cell about twice as large, at one k-point. In gaps over 2 eV the levels moved by 0.3% of the gap on average, the relaxation energies by 1.5% of their mean and the barriers by 5% of theirs. In narrower gaps those were 1.3%, 7% and 27%, the last mostly in a few cases. Cross-sections typically moved under twofold, but at worst by over 10⁵ (in Ge). By the later, fuller set of those repeats, about one in nine distances between the minima, and one in seven Huang–Rhys factors, moved by 10% or more. Searching 26 crossings in all coordinates changed their barriers by about 20% of their mean, and lowered 5 by over 0.1 eV. In a small cell, VASP's HSE06 repeated 172 sums of the two relaxation energies to 0.3% of their mean in the wider gaps, and to 0.5% in the narrower. In one more it ended in another electronic state, and was 55% higher. A barrier that rests on an extended curve is rough. Searching 61 defects again, with three times the random moves, found a lower state at 7 of their 183 stable charges (4%).", "definitions": "Q is the mass-weighted distance along the straight line from the higher charge's minimum (x = 0) to the lower's (x = 1). A charge's relaxation energy is its energy at the other's structure above its own minimum. Its phonon energy is from the cell's curvature along Q about that minimum, and its Huang–Rhys factor counts the phonons in its relaxation. A barrier on the curves is the least classical energy at which the two states meet, with the carrier at its band's edge. Tunnelling or a crossing off the line can make a real activation energy far lower, and a repulsive centre's field adds to it. Marcus's is (released − λ)²/4λ, for the mean relaxation energy λ, where the two are within twofold. A capture is inverted if it releases more than the final charge's relaxation energy. Light's energies are vertical ones, between the level and that band's edge. They're given where they lie in the gap and both charges keep the carrier on the defect, and don't show that it glows. A width is at half height, for a Gaussian. It takes one vibration along the line for all those in the cell, and so is narrower than they would give wherever soft and stiff ones both take part. A cross-section is for direct capture by many phonons alone, into one final structure, and is the coefficient over √(3kT/m), with the density-of-states mass. It leaves out capture through excited or hydrogen-like states, other vibrations, Auger capture and light, so a real one can be far larger. The carrier is taken to be in its band, though many oxides trap holes by themselves. A host's atom between the sites, with an empty site beside it, has sometimes just swung aside by about 1 Å, with its bonds whole. A small v is a vacancy.", "notes_with_values_in_HSE06_unless_they_name_another_method": ["Some of these results are doubtful; see the notes after them."], "band_gap_eV": {"HSE06": 1.14, "DD-r²SCAN": 1.15, "HISS": 1.42, "r²SCAN": 0.77}, "level_above_valence_band_eV": {"HSE06": 0.17, "DD-r²SCAN": 0.09, "HISS": 0.32, "r²SCAN": -0.08}, "distance_between_the_minima_u½Å": {"HSE06": 1.84, "DD-r²SCAN": 1.76, "HISS": 1.71, "r²SCAN": 1.7}, "longest_move_of_an_atom_Å": {"HSE06": 0.31, "DD-r²SCAN": 0.3, "HISS": 0.29, "r²SCAN": 0.28}, "states": [{"charge": 2, "net_spin_μB": 0, "structure_in_HSE06": "One N lies between the sites, with 3 Si at 1.69 to 1.79 Å. One Sb lies on a 4-fold site of Si, with 4 Si at 2.57 to 2.69 Å. Those two atoms are 3.80 Å apart.", "relaxation_energy_eV": {"HSE06": 0.16, "DD-r²SCAN": 0.15, "HISS": 0.19, "r²SCAN": 0.12}, "phonon_energy_meV": {"HSE06": 20, "DD-r²SCAN": 20, "HISS": 23, "r²SCAN": 19}, "Huang_Rhys_factor": {"HSE06": 8.1, "DD-r²SCAN": 7.6, "HISS": 8.1, "r²SCAN": 6.6}}, {"charge": 1, "net_spin_μB": 1, "structure_in_HSE06": "One N lies between the sites, with 3 Si at 1.73 to 1.77 Å. One Sb lies 0.31 Å from a 4-fold site of Si, with 4 Si at 2.57 to 2.67 Å. Those two atoms are 3.76 Å apart.", "relaxation_energy_eV": {"HSE06": 0.12, "DD-r²SCAN": 0.12, "HISS": 0.12, "r²SCAN": 0.11}, "phonon_energy_meV": {"HSE06": 23, "DD-r²SCAN": 25, "HISS": 25, "r²SCAN": 24}, "Huang_Rhys_factor": {"HSE06": 5.0, "DD-r²SCAN": 4.8, "HISS": 4.9, "r²SCAN": 4.6}}], "electron_capture": {"reaction": "Sb_Si–N_i(+2) + e⁻ → Sb_Si–N_i(+1)", "centre": "attractive", "energy_released_eV": {"HSE06": 0.97, "DD-r²SCAN": 1.06, "HISS": 1.11, "r²SCAN": 0.86}, "barrier_on_the_curves_eV": {"HSE06": "not found, as the level stops moving", "DD-r²SCAN": "not found, as the level stops moving", "HISS": "not found, as the level stops moving", "r²SCAN": "not found, as the level stops moving"}, "Marcus's_barrier_eV": {"HSE06": 1.26, "DD-r²SCAN": 1.56, "HISS": 1.48, "r²SCAN": 1.18}, "emitted_light_eV": {"HSE06": 0.86, "DD-r²SCAN": 0.94, "HISS": 0.99, "r²SCAN": 0.75}, "its_width_at_0_K_eV": {"HSE06": 0.05, "DD-r²SCAN": 0.05, "HISS": 0.06, "r²SCAN": 0.06}, "absorbed_light_that_frees_the_carrier_eV": {"HSE06": 1.13, "HISS": 1.29}, "no_cross_section": "The curves give none."}, "hole_capture": {"reaction": "Sb_Si–N_i(+1) + h⁺ → Sb_Si–N_i(+2)", "centre": "repulsive", "energy_released_eV": {"HSE06": 0.17, "DD-r²SCAN": 0.09, "HISS": 0.32, "r²SCAN": -0.08}, "barrier_on_the_curves_eV": {"HSE06": 0.0, "DD-r²SCAN": 0.01, "HISS": 0.03, "r²SCAN": 0.09}, "Marcus's_barrier_eV": {"HSE06": 0.0, "DD-r²SCAN": 0.0, "HISS": 0.04, "r²SCAN": 0.09}, "emitted_light_eV": {"HISS": 0.13}, "absorbed_light_that_frees_the_carrier_eV": {"HSE06": 0.28, "DD-r²SCAN": 0.21, "HISS": 0.44}, "direct_multiphonon_cross_section_at_300_K_cm²": {"HSE06": 2.2e-16, "DD-r²SCAN": 1e-16, "HISS": 1e-16}, "its_range_among_the_hybrids_in_decades": 0.3, "in_HSE06": {"coupling_eV_per_u½Å": 0.011, "coupling_taken_at": "Sb_Si–N_i(+2)", "Sommerfeld_factor_at_300_K": 0.042, "coefficient_at_300_K_cm³_per_s": 3.5e-09, "cross_section_cm²": {"150 K": 1.2e-16, "450 K": 2.6e-16}, "its_activation_energy_near_300_K_eV": 0.01}}, "agreement_between_methods": {"the_level_lies": {"in the gap's lower half": "HSE06, DD-r²SCAN and HISS", "outside the gap": "r²SCAN"}, "the_electron's_capture_is": {"inverted": "HSE06, DD-r²SCAN, HISS and r²SCAN"}, "the_hole's_capture_is": {"inverted": "HSE06 and HISS", "not inverted": "DD-r²SCAN and r²SCAN"}, "range_of_λ_among_the_hybrids_as_percent_of_its_mean": 13}, "atoms_in_HSE06": {"orbital_that_takes_the_carrier": "By Löwdin's projections at x = 0.5 and one k-point, which can make like atoms differ, it has 47% on Si1 (mostly p) and 8% on Si6 (mostly p), and 8% on the half of the atoms that is furthest from the defect.", "bonds_and_near_distances_that_change_most_Å_from_+2_to_+1": ["Si1–N1 1.694 → 1.729", "Si3–Si9 2.463 → 2.439", "Si3–N1 1.790 → 1.768", "Si2–Sb1 2.692 → 2.670", "Si10–Si8 2.350 → 2.331", "Si7–Si11 2.350 → 2.331"], "columns": "atom | place at x = 0, in Å from the defect's middle | move to x = 1, in Å | moments at x = 0 and 1, in μB", "nearest_atoms": ["Sb1 | 0.52 1.29 1.29 | -0.02 -0.03 -0.03 | 0.00 0.07", "N1 | -0.52 -1.29 -1.29 | 0.00 -0.01 -0.01 | 0.00 0.03", "Si1 | 1.17 -1.25 -1.25 | 0.00 0.22 0.22 | 0.00 0.35", "Si2 | -1.22 -0.16 -0.16 | -0.01 -0.02 -0.02 | 0.00 0.03", "Si3 | -1.07 -2.50 -2.50 | 0.03 0.00 0.00 | 0.00 0.02", "Si4 | 2.02 2.92 -0.02 | -0.01 -0.02 -0.01 | 0.00 0.00", "Si5 | 2.02 -0.02 2.92 | -0.01 -0.01 -0.02 | 0.00 0.00", "Si6 | -0.91 2.86 2.86 | 0.02 0.01 0.01 | 0.00 0.09", "Si7 | 2.11 0.23 -2.73 | 0.01 -0.02 0.01 | 0.00 0.04", "Si8 | 2.11 -2.73 0.23 | 0.01 0.01 -0.02 | 0.00 0.04", "Si9 | 0.53 -3.82 -3.82 | -0.02 0.00 0.00 | 0.00 0.00", "Si10 | 3.38 -4.03 -1.26 | -0.01 0.00 0.01 | 0.00 0.03", "Si11 | 3.38 -1.26 -4.03 | -0.01 0.01 0.00 | 0.00 0.03"]}, "curves_in_HSE06": {"columns": "x | Q in u½Å | the cell's energy in eV above its own minimum, of Sb_Si–N_i(+2) | of Sb_Si–N_i(+1). Brackets mark a point that the curve leaves out, as one charge's electrons are changing their state there or before it, and a dash one that wasn't obtained.", "points": ["-3.44 | -6.34 | 2.578 | –", "-2.61 | -4.81 | 1.417 | –", "-1.83 | -3.36 | 0.640 | (0.570)", "-0.94 | -1.73 | 0.153 | (0.219)", "0.00 | 0.00 | 0.000 | 0.116", "0.25 | 0.46 | 0.010 | 0.080", "0.50 | 0.92 | 0.040 | 0.042", "0.75 | 1.38 | 0.091 | 0.012", "1.00 | 1.84 | 0.161 | 0.000", "1.88 | 3.46 | 0.604 | 0.210", "2.45 | 4.51 | 1.099 | 0.626", "3.09 | 5.69 | 1.929 | 1.424", "3.73 | 6.86 | (3.142) | 2.648"]}, "repeats": {"HSE06_in_64_sites_at_one_k_point": {"level_above_valence_band_eV": 0.16, "distance_u½Å": 1.97, "relaxation_energies_eV": [0.23, 0.18], "barriers_eV": {"electron": "not found, as the level stops moving", "hole": 0.01}}}, "host_crystal": {"primitive_cell_Å": ["0.0000 2.7221 -2.7221", "-2.7221 -2.7221 0.0000", "0.0000 2.7221 2.7221"], "supercell_matrix": [[-3, -6, -3], [-3, 0, 3], [-3, 0, -3]], "nearest_image_Å": 16.3, "means_over_directions_in_HSE06": {"optical_permittivity": 11.22, "static_permittivity": 11.2}, "masses_of_one_band_and_valley_in_HSE06": {"electron": {"density_of_states": 0.32, "harmonic_mean": 0.26}, "hole": {"density_of_states": 0.57, "harmonic_mean": 0.22}}}, "notes_on_the_results": {"notes_with_values_in_HSE06_unless_they_name_another_method": ["In HSE06, DD-r²SCAN, HISS and r²SCAN the level stops moving along the line before it reaches the conduction band. An excited state, which an extended curve may follow, or other motions could still take it there, so this doesn't show that electrons are captured slowly.", "In r²SCAN the level lies outside the gap, so one of the two charges would give up its carrier to a band."]}, "run_times": ["HSE06 relaxation and search for lower electronic states in our DFT code (217 atoms): 42 s on one H100.", "HSE06 relaxation and search for lower electronic states in our DFT code, 2 runs (217 atoms): 52 to 58 s each on one H200.", "HSE06 in our DFT code: both charges' relaxations, the points of both curves, and the searches for lower electronic states (217 atoms): 472 s on one H200.", "HSE06 relaxation of the perfect supercell, and band edges in the primitive cell, in our DFT code, 2 runs (64 to 216 atoms): 13 to 28 s each on one H200.", "HSE06 electron–phonon couplings with the band edges in our DFT code (217 atoms): 533 s on one H100.", "DD-r²SCAN in our DFT code: both charges' relaxations, the points of both curves, and the searches for lower electronic states (217 atoms): 662 s on one H200.", "DD-r²SCAN relaxation of the perfect supercell, and band edges in the primitive cell, in our DFT code (216 atoms): 21 s on one H200.", "HISS in our DFT code: both charges' relaxations, the points of both curves, and the searches for lower electronic states (217 atoms): 503 s on one H200.", "HISS relaxation of the perfect supercell, and band edges in the primitive cell, in our DFT code (216 atoms): 29 s on one H200.", "r²SCAN in our DFT code: both charges' relaxations, the points of both curves, and the searches for lower electronic states (217 atoms): 2,254 s on 32 vCPUs (AMD EPYC).", "r²SCAN relaxation of the perfect supercell, and band edges in the primitive cell, in our DFT code (216 atoms): 48 s on 32 vCPUs (AMD EPYC).", "HSE06 in our DFT code: both charges' relaxations, the points of both curves, and the searches for lower electronic states (65 atoms): 93 s on one H100."]}